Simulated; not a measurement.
{"formula": "MnV2O4", "space_group": "Fd-3m", "property": "relaxed structure and ground state", "method": {"name": "revPBE+D3", "program": "dft", "in_general": "The crystal is relaxed with density functional theory in a plane-wave PAW code, using revPBE+D3, with spin. That is revPBE, a GGA functional, with the D3(BJ) correction for dispersion forces. DFT starts from a learned potential's guess (PET-MAD or PET-OMat) where that lies near the starting structure, and from the starting structure too where the guess goes far. A few collinear magnetic orders are tried wherever a moment survives, and the relaxation keeps the starting symmetry unless such an order lowers it. All this is at 0 K, for perfectly ordered crystals, without zero-point energy, spin–orbit coupling or a Hubbard U.", "caveats": ["The ground state's runs didn't search the filling of the open d or f shell, so a state of lower energy, perhaps with a gap, may have been missed."]}, "caution": "Some of these results are doubtful; see the notes after them.", "structure": {"origin_choice": 2, "cell": {"a": 8.408}, "sites": [["Mn", "8a", 0.125, 0.125, 0.125], ["V", "16d", 0.5, 0.5, 0.5], ["O", "32e", 0.2608, 0.2608, 0.2608]], "relaxed_in": "revPBE+D3", "starting_structure": "a measured one from the Crystallography Open Database", "before_relaxation": {"space_group": "Fd-3m", "origin_choice": 2, "cell": {"a": 8.52}, "sites": [["Mn", "8a", 0.125, 0.125, 0.125], ["V", "16d", 0.5, 0.5, 0.5], ["O", "32e", 0.2633, 0.2633, 0.2633]]}}, "values": {"volume_Å3_per_atom": 10.61, "density_g_per_cm3": 4.93, "formation_energy_eV_per_atom": -1.975, "band_gap_eV": 0.0, "magnetic_order": "ferrimagnetic", "net_spin_moment_μB_per_formula_unit": 1.0, "largest_atomic_spin_moment_μB": 3.66}, "measured": ["Measured at an unlisted temperature: a = 8.520 Å (Comptes Rendus Hebdomadaires des Seances de l'Academie des Sciences 255, 2244, 1962; COD 9014940). The relaxed volume is 3.9% smaller. In the measured cell, the relaxed fractional coordinates put every atom within 0.04 Å of its measured place."], "notes_on_the_results": {"notes": ["Relaxed MnV₂O₄: space group Fd-3m, 14 atoms in the primitive cell, 10.61 Å³ per atom, 4.93 g/cm³", "Neighbours: Mn has 4 O at 1.98 Å [MnO₄ tetrahedron]. V has 6 O at 2.02 Å [VO₆ octahedron, angles 85 to 95°]. O has 1 Mn at 1.98 Å and 3 V at 2.02 Å. The shortest V–V distance is 2.97 Å, Mn–V 3.49 Å and Mn–Mn 3.64 Å.", "Formation energy: −1.975 eV per atom, from antiferromagnetic γ-Mn (space group I4/mmm, not its usual form), bcc V (space group Im-3m) and O₂ molecules.", "D3's coefficients for Mn aren't steady in this crystal. As its lengths go from 85% to 102%, their change moves D3's energy by 129 meV per atom, by the program s-dftd3. In our tests of HSE06+D3, crystals in which it moved by over 8 meV per atom typically came out 2% larger in volume than in r²SCAN+rVV10, and others 3% smaller. So this cell and its energy may be false.", "Magnetism: undecided, since the lowest states are too close to rank with confidence. One has opposed spins and no net moment, and the results here are for another, which is ferrimagnetic, with a net moment of 1.00 μB per formula unit (μ₀M = 0.157 T). Spins are parallel out to 2.97 Å, and opposed in all of the Mn–V pairs at 3.49 Å and in none of the Mn–Mn pairs at 3.64 Å. The moments within atomic spheres, whose radii are about 0.4 of each atom's shortest bond and so grow with it, are Mn 3.66, V −1.37, O 0.03 μB.", "This is the lowest state found from 11 collinear starts. On the structure relaxed from parallel spins, rougher runs with fewer k-points give the states these energies in meV per Mn or V atom, by the share of pairs that are opposed: this order (none of V–V at 2.99 Å, all of Mn–V at 3.51 Å and none of Mn–Mn at 3.66 Å), −105; half of V–V at 2.99 Å, 3/4 of Mn–V at 3.51 Å and none of Mn–Mn at 3.66 Å, −91; 2/3 of V–V at 2.99 Å, half of Mn–V at 3.51 Å and none of Mn–Mn at 3.66 Å, −81; parallel, 0. With each relaxed and with the full k-points, this state lies 110 meV per Mn or V atom below parallel spins. The list leaves out further states, from −78 up.", "Band gap (revPBE+D3): none, so it is a metal. The density of states at the Fermi level, averaged over about 0.1 eV, is 0.53 per eV per atom. Its spin polarisation is 100%, in favour of the minority spin. It is a half-metal: the majority spin has a gap of 0.81 eV, with the Fermi level 0.70 eV above the gap's lower edge."], "on_the_method": {"caveats": ["D3's coefficients for Mn aren't steady in this crystal. As its lengths go from 85% to 102%, their change moves D3's energy by 129 meV per atom, by the program s-dftd3. In our tests of HSE06+D3, crystals in which it moved by over 8 meV per atom typically came out 2% larger in volume than in r²SCAN+rVV10, and others 3% smaller. So this cell and its energy may be false.", "D3's coefficients change steeply with this crystal's size, which may have given it a false cell, energy, modulus or magnetic order."]}}, "run_times": {"this_calculation": ["revPBE+D3 single point, 19 runs (spin-polarised): from 4 s (14 atoms, 4×4×4 k-mesh) to 26 s (28 atoms, 64 k-points, light settings) on 4 vCPUs, summing to 2.8 min.", "revPBE+D3 single point, 2 runs (spin-polarised): 7 s (28 atoms, 64 k-points, light settings) and 22 s (14 atoms, 600 k-points) on 16 vCPUs.", "revPBE+D3 relaxation (14 atoms, 6×6×6 k-mesh, spin-polarised, 5 steps): 9 s on 4 vCPUs (AMD EPYC).", "revPBE+D3 relaxation, 2 runs (14 atoms, 7×7×7 k-mesh, spin-polarised): 8 s (4 steps) and 34 s (10 steps) on 16 vCPUs.", "revPBE+D3 single point with band energies (14 atoms, 9×9×9 k-mesh, bands at 68 k-points, spin-polarised): 12 s on 16 vCPUs (AMD EPYC).", "revPBE+D3 single point with band energies (14 atoms, 9×9×9 k-mesh, bands at 2 k-points, spin-polarised): 12 s on 4 vCPUs (AMD EPYC).", "s-dftd3, D3 dispersion energies at several volumes (14 atoms): 1 s on 4 vCPUs (Intel Xeon).", "Together these used 35 vCPU-minutes."]}}